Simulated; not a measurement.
{"formula": "Y3Zn3Si2", "space_group": "Cmcm", "property": "plasma frequency and Fermi velocity", "method": {"name": "r²SCAN", "program": "The DFT code and BoltzTraP2 26.3.1", "known_error": "In our tests on 28 metals, its plasma frequencies missed the measured ones by 13% in the median and were mostly too high, most of all in the magnets Fe and FeSn, at 1.7 and 2.6 times the measured."}, "notes": ["BoltzTraP2 interpolated the bands from 321 irreducible k-points. The sums over the Fermi surface are at 300 K, without spin–orbit coupling. The plasma frequency is Drude's, unscreened. All electrons are taken to have one mean free path λ, which isn't calculated. Correlations that make electrons heavier are left out."], "values": {"plasma_frequency_eV": 2.84, "rms_fermi_velocity_1e5_m_per_s": 3.89, "resistivity_times_mean_free_path_1e-16_ohm_m2": 25.0, "lowest_plasma_frequency_eV": 2.17, "highest_plasma_frequency_eV": 3.74, "resistivity_times_mean_free_path_along_best_axis_1e-16_ohm_m2": 15.0, "resistivity_times_mean_free_path_along_worst_axis_1e-16_ohm_m2": 37.7}, "structure": {"cell": {"a": 4.037, "b": 10.85, "c": 15.226}, "sites": [["Y", "4c", 0, 0.0715, 0.25], ["Y", "8f", 0, 0.3571, 0.0917], ["Zn", "4c", 0, 0.7955, 0.25], ["Zn", "8f", 0, 0.0731, 0.0565], ["Si", "8f", 0, 0.3459, 0.6175]], "relaxed_in": "r²SCAN", "starting_structure": "a calculated one from the Alexandria database"}, "ground_state": {"method": "r²SCAN", "program": "dft", "energy_above_hull_meV_per_atom": 43, "magnetic_order": "none"}, "notes_on_the_results": {"notes": ["The plasma frequency is 3.74 eV along a, 2.35 along b and 2.17 along c, with a root mean square of 2.84. On their own k-mesh, these sums have 0.42 states per eV and atom at the Fermi level.", "The resistivity times λ is 15.0 × 10⁻¹⁶ Ω m² along a, 37.3 along c and 37.7 along b, with a harmonic mean of 25.0."]}, "run_times": {"this_property": ["r²SCAN single point with band energies, 5 runs (16 atoms, 180 k-points): from 15 s (bands at 60 k-points) to 39 s (bands at 320 k-points) on 16 vCPUs (AMD EPYC), summing to 2.4 min.", "BoltzTraP2, band interpolation and Boltzmann transport, 3 runs (16 atoms, 9 bands): from 4 s (60 irreducible k-points) to 4 s (321 irreducible k-points) on 4 vCPUs (AMD EPYC), summing to 12 s.", "Together these used 40 vCPU-minutes."]}}